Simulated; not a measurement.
{"material": "amorphous Ta₂O₅", "defect": "Au in place of Ta", "method": "These results are calculated by density functional theory, in the hybrid HSE06 unless a key names another functional. The film is modelled by 6 periodic cells, with no surface, which were chosen from 8 for a low energy and a wide gap. First the learned potential PET-MAD-S 1.6 quenched them from the melt at about 70 K/ps, with springs to keep hot anions from pairing. r²SCAN then aged each by keeping whichever of over 100 local disturbances lowered it, and r²SCAN+rVV10 relaxed it to zero stress. Plain r²SCAN then relaxed its atoms once more. Each site is a random Ta atom of a cell. The film only relaxes about the defect, and isn't melted or annealed with it, so an impurity that was there during growth may be bonded otherwise. Our plane-wave PAW DFT code relaxed each charge at fixed volume and spin, first in r²SCAN (500 eV) from distorted starts and from the neighbouring charges' structures, and then in HSE06 (450 eV) from the best of those, at Γ. Spin–orbit coupling and zero-point motion are left out. Charged cells have Kumagai and Oba's correction, and vertical levels that of Gake et al., both in our own code, with the film's dielectric constants from perturbation theory in r²SCAN, at Γ in one to three of its cells.", "known_error": "In our tests, mostly on vacancies, H and main-group guests in oxides and nitrides, a site's thermodynamic level in HSE06 moved by 0.05 eV in VASP at the same structures (root mean square), by 0.2 in a cell four times as large, and by 0.2 with 60% more starts, which moved a mean of six sites by 0.1. Most hardly moved, and a few by 1 eV or more. Those starts moved HSE06's vertical levels by 0.4 eV, and formation energies in both HSE06 and r²SCAN by 0.2, apart from two sites in Si₃N₄. Where we compared them, HSE06's gaps of such cells lay from about 1.5 eV under measured ones (SiO₂ and AlN) to about 1 over (Nb₂O₅), so whether a level near an edge is in a real film's gap isn't settled.", "check_against_measurements": "In HSE06, eleven vertical levels in amorphous oxides were 0.9 eV from measured absorption, photoemission and detrapping energies (root mean square), which misses our bar of 0.6, though an absorption also has the attraction that these leave out. The error in a change was 1.2 eV, against 2.1 for predicting none. HSE06's thermodynamic levels in two silicate glasses failed against redox potentials in melts: under 80% of pairs were in order, and changes were worse than predicting none. A melt compensates each charge and these cells don't, and the errors follow the defect's charge, by about 1 eV for each unit.", "definitions": "A level is the Fermi level at which two relaxed charges are equal in energy, whatever barrier lies between them. A vertical level keeps the atoms of its first charge, and has no attraction between electron and hole. Each method's edges are its own highest filled and lowest empty levels of the same cell with nothing added. They can be tail states, and they and the film's own traps can lie on the miscoordinated atoms that a fast quench leaves. U is the level at which a charge gains an electron less that at which it loses one. It is given only at sites where every carrier is on or beside the defect, and the spin on the Au changes in both steps with no bond between anions made or broken, so its mean needn't be the difference of the mean levels. A carrier counts as spread if under about half of it lies in a sphere of 15 atoms' volume. So small a cell can't hold a shallow, hydrogen-like state. A state with no unpaired electron is spin-restricted. Each method has its own state of each charge, which is the lowest that it found, except that one with a spread carrier has to be 0.7 eV lower to count, and one with a carrier trapped elsewhere 0.5 eV. Charges that weren't tried can be lower, as the film itself can trap further carriers. A bond is any contact within 0.45 Å of the covalent radii's sum that no third atom bridges at over 80°. Formation energies have the Fermi level at the method's own valence edge, and exchange atoms with fcc Au and bcc Ta. They leave out what the glass itself gained, where undoing the defect shows a gain. If the Au held all the change, its formal valence would be the charge plus 5. An atom's spin or share is that in its Voronoi cell.", "charges_tried": ["0", "−1", "−2", "−3", "−4"], "site": "5 of 6", "place_angstrom": [10.47, 4.8, 6.7], "bonds_of_the_Ta_that_was_there_in_r2scan": "O at 1.88, O at 1.94, O at 1.95, O at 2.00, O at 2.00, O at 2.11 Å", "the_host_cells_atoms_by_number_of_bonds_in_r2scan": {"O": {"2": 46, "3": 28, "4": 1}, "Ta": {"5": 4, "6": 22, "7": 4}}, "structure_before_relaxing_made_from_the_r2scan_host": {"lattice_angstrom": [[11.188, -0.169, 0.145], [-0.169, 11.082, -0.002], [0.145, -0.003, 11.201]], "positions_angstrom": {"O1": [6.1, 0.51, 3.44], "O2": [3.11, 2.19, 7.35], "O3": [4.38, 4.87, 0.02], "O4": [6.13, 5.09, 5.58], "O5": [0.82, 10.47, 2.0], "O6": [4.6, 9.61, 4.82], "O7": [9.09, 10.78, 1.97], "O8": [0.57, 0.98, 8.39], "O9": [0.73, 4.13, 7.54], "O10": [9.71, 7.68, 3.4], "O11": [3.5, 2.63, 1.59], "O12": [9.59, 8.35, 9.29], "O13": [4.01, 9.97, 1.25], "O14": [8.76, 10.92, 9.41], "O15": [4.6, 9.09, 10.07], "O16": [3.33, 5.51, 2.93], "O17": [3.1, 0.1, 9.02], "O18": [5.71, 1.5, 1.23], "O19": [4.59, 2.23, 10.13], "O20": [6.05, 4.83, 8.09], "O21": [6.39, 0.8, 9.21], "O22": [9.71, 0.14, 6.88], "O23": [9.81, 6.3, 5.38], "O24": [10.11, 3.0, 6.06], "O25": [3.86, 6.84, 5.2], "O26": [0.37, 4.98, 4.87], "O27": [10.15, 3.55, 3.37], "O28": [6.95, 10.17, 12.5], "O29": [2.79, 3.98, 9.33], "O30": [-0.03, 6.55, 7.56], "O31": [8.14, 2.35, 8.05], "O32": [9.14, 8.61, 0.85], "O33": [0.93, 9.66, 8.52], "O34": [7.57, 3.11, 5.21], "O35": [7.09, 9.66, 7.77], "O36": [0.01, 6.6, 10.35], "O37": [0.49, 1.55, 3.14], "O38": [0.89, 6.17, 2.88], "O39": [8.79, 1.08, 3.94], "O40": [1.52, 7.44, 5.15], "O41": [5.89, 5.18, 2.36], "O42": [2.36, 9.25, 3.44], "O43": [8.45, 7.59, 7.0], "O44": [1.82, 1.86, 10.88], "O45": [2.09, 7.64, 9.39], "O46": [1.74, 10.23, 5.74], "O47": [2.69, 7.3, 1.06], "O48": [7.92, 6.28, 9.79], "O49": [4.79, 10.83, 7.16], "O50": [7.19, 0.45, 6.14], "O51": [6.9, 3.79, 10.48], "O52": [0.43, 8.21, 1.3], "O53": [1.65, 4.66, 0.56], "O54": [2.71, 4.32, 5.5], "O55": [5.72, 6.98, 11.16], "O56": [10.16, 5.57, 1.59], "O57": [7.99, 1.14, 0.3], "O58": [3.09, 0.8, 3.71], "O59": [7.5, 2.82, 2.52], "O60": [0.53, 1.07, 5.44], "O61": [8.24, 5.35, 3.58], "O62": [7.25, 9.03, 10.39], "O63": [5.06, 3.07, 3.88], "O64": [3.33, 8.65, 7.23], "O65": [7.87, 9.23, 5.02], "O66": [10.68, -0.37, -0.19], "O67": [5.18, 7.85, 2.11], "O68": [5.91, 7.12, 8.54], "O69": [3.61, 5.64, 7.52], "O70": [5.64, 2.48, 7.24], "O71": [10.62, 9.77, 4.23], "O72": [2.04, 9.85, 10.88], "O73": [10.64, 8.9, 6.71], "O74": [8.71, 4.79, 7.34], "O75": [5.92, 7.94, 6.22], "Ta76": [8.67, 10.23, 11.2], "Ta77": [4.54, 1.67, 2.87], "Ta78": [6.48, 2.0, 10.72], "Ta79": [6.83, 4.14, 3.71], "Ta80": [2.9, 3.38, -0.1], "Ta81": [3.0, 8.69, 5.35], "Ta82": [2.57, 3.99, 7.44], "Ta83": [1.21, 0.3, 10.06], "Ta84": [7.77, 7.99, 8.67], "Ta85": [10.18, 5.46, 3.55], "Ta86": [0.65, 6.26, 0.85], "Ta87": [8.11, 0.46, 7.83], "Ta88": [3.06, 9.19, 9.05], "Ta89": [5.53, 8.94, 0.55], "Ta90": [11.35, 10.69, 7.07], "Ta91": [5.21, 6.3, 6.72], "Ta92": [6.24, 5.57, 9.9], "Ta93": [4.51, 6.12, 1.58], "Ta94": [7.18, 3.6, 6.96], "Ta95": [10.26, 9.18, 2.29], "Ta96": [4.57, 1.22, 8.19], "Ta97": [10.3, 2.02, 4.45], "Ta98": [7.61, 0.88, 2.38], "Ta99": [0.14, 7.77, 8.89], "Ta100": [9.44, 8.26, 5.37], "Ta101": [1.36, 0.01, 3.9], "Ta102": [2.2, 5.79, 4.43], "Ta103": [6.16, 9.85, 5.91], "Ta104": [2.3, 9.15, 1.49], "Au105": [10.47, 4.8, 6.7]}}, "gap_in_hse06_ev": 4.89, "gap_in_r2scan_ev": 3.77, "levels": [{"charges": "0/−1", "above_valence_edge_in_hse06_ev": 2.26, "below_conduction_edge_in_hse06_ev": 2.63, "above_valence_edge_in_r2scan_ev": 1.19, "notes_on_hse06": ["Here the spin changes on the atoms beside the Au, and hardly on the Au itself."]}, {"charges": "−1/−2", "above_valence_edge_in_hse06_ev": 1.55, "below_conduction_edge_in_hse06_ev": 3.33, "above_valence_edge_in_r2scan_ev": 0.84, "notes_on_hse06": ["Here the spin changes on the atoms beside the Au, and hardly on the Au itself."]}, {"charges": "−2/−3", "above_valence_edge_in_hse06_ev": 3.49, "below_conduction_edge_in_hse06_ev": 1.4, "above_valence_edge_in_r2scan_ev": 2.72}, {"charges": "−3/−4", "above_valence_edge_in_hse06_ev": 2.52, "below_conduction_edge_in_hse06_ev": 2.37, "above_valence_edge_in_r2scan_ev": 1.74}, {"charges": "0/−2", "above_valence_edge_in_hse06_ev": 1.91, "below_conduction_edge_in_hse06_ev": 2.98, "above_valence_edge_in_r2scan_ev": 1.01}, {"charges": "−2/−4", "above_valence_edge_in_hse06_ev": 3.0, "below_conduction_edge_in_hse06_ev": 1.88, "above_valence_edge_in_r2scan_ev": 2.23}], "vertical_levels": [{"from_charge": "0", "to_charge": "−1", "above_valence_edge_in_hse06_ev": 4.59, "below_conduction_edge_in_hse06_ev": 0.3}, {"from_charge": "−1", "to_charge": "−2", "above_valence_edge_in_hse06_ev": 2.77, "below_conduction_edge_in_hse06_ev": 2.12}, {"from_charge": "−2", "to_charge": "−1", "above_valence_edge_in_hse06_ev": 0.34, "below_conduction_edge_in_hse06_ev": 4.55}, {"from_charge": "−2", "to_charge": "−3", "above_valence_edge_in_hse06_ev": 4.74, "below_conduction_edge_in_hse06_ev": 0.15}, {"from_charge": "−3", "to_charge": "−2", "above_valence_edge_in_hse06_ev": 2.14, "below_conduction_edge_in_hse06_ev": 2.75}, {"from_charge": "−3", "to_charge": "−4", "above_valence_edge_in_hse06_ev": 4.77, "below_conduction_edge_in_hse06_ev": 0.12}, {"from_charge": "−4", "to_charge": "−3", "above_valence_edge_in_hse06_ev": 1.39, "below_conduction_edge_in_hse06_ev": 3.5}], "u_by_charge_in_hse06_ev": {"−3": -0.97}, "states_in_hse06": [{"charge": "0", "unpaired_electrons": 0, "carriers": "on or beside the defect", "lowest_of_the_charges_tried_at_fermi_levels": "below 1.91 eV", "formation_energy_in_r2scan_ev": 11.92, "bonds_of_the_added_Au": "O at 1.90, O at 1.97, O at 1.99, O at 2.01 Å", "new_bonds_between_anions": ["O9–O26 at 1.40 Å"], "other_minima": [{"uncorrected_energy_over_this_in_hse06_ev": 0.76, "unpaired_electrons": 0}], "unpaired_electrons_tried_in_either_method": [0, 2, 4], "starts": {"HSE06": 2, "r²SCAN": 44}, "largest_force_ev_per_angstrom": 0.025, "relaxed_positions_of_atoms_that_moved_over_0.15_angstrom": {"O2": [3.44, 2.46, 7.34], "O3": [4.24, 4.82, -0.09], "O4": [5.84, 5.34, 5.07], "O5": [0.72, 10.58, 2.01], "O6": [4.7, 9.89, 4.94], "O7": [8.97, 10.76, 2.06], "O9": [1.34, 3.99, 6.38], "O10": [9.54, 7.78, 3.4], "O12": [9.78, 7.99, 9.18], "O14": [8.77, 10.57, 9.46], "O15": [4.61, 9.2, 9.97], "O17": [3.05, 0.26, 9.03], "O18": [5.73, 1.68, 1.18], "O20": [6.57, 4.9, 7.54], "O21": [6.35, 0.64, 9.42], "O22": [9.65, -0.13, 6.91], "O23": [10.11, 6.35, 5.28], "O24": [9.76, 2.82, 6.39], "O25": [3.86, 7.31, 4.4], "O26": [1.47, 4.3, 5.02], "O27": [10.16, 3.81, 3.84], "O28": [6.86, 10.26, 12.29], "O29": [2.18, 3.98, 9.32], "O30": [0.44, 6.11, 7.8], "O31": [8.31, 2.06, 8.45], "O32": [9.3, 8.66, 0.81], "O34": [7.49, 3.36, 5.29], "O35": [7.11, 9.45, 7.83], "O36": [0.44, 6.78, 10.51], "O37": [0.33, 1.68, 3.19], "O38": [0.84, 6.03, 3.11], "O41": [5.88, 5.06, 2.14], "O42": [2.34, 9.54, 3.4], "O45": [2.36, 7.76, 9.14], "O46": [1.71, 10.38, 5.7], "O48": [7.72, 6.18, 9.77], "O49": [4.67, 10.63, 7.55], "O50": [7.1, 0.37, 6.32], "O51": [6.75, 3.82, 10.22], "O52": [0.46, 8.21, 1.62], "O54": [3.39, 5.53, 6.2], "O55": [5.45, 6.93, 10.93], "O58": [3.01, 0.98, 3.71], "O60": [0.38, 1.12, 5.49], "O61": [8.08, 5.51, 3.5], "O62": [7.33, 8.78, 10.46], "O64": [3.33, 8.61, 7.0], "O66": [10.6, -0.21, -0.17], "O67": [5.32, 7.76, 1.92], "O68": [5.94, 7.07, 8.39], "O69": [4.37, 5.16, 8.39], "O70": [5.98, 2.42, 7.54], "O73": [10.78, 8.74, 6.75], "O74": [8.96, 4.72, 7.82], "O75": [5.81, 7.81, 6.09], "Ta79": [6.71, 4.24, 3.74], "Ta81": [3.09, 8.86, 5.13], "Ta82": [2.89, 4.16, 7.67], "Ta84": [7.93, 7.78, 8.76], "Ta85": [9.95, 5.65, 3.49], "Ta86": [0.8, 6.25, 1.05], "Ta87": [8.12, 0.23, 7.95], "Ta88": [3.23, 9.43, 8.73], "Ta89": [5.49, 8.9, 0.39], "Ta91": [5.29, 6.14, 6.66], "Ta92": [5.92, 5.55, 9.67], "Ta94": [7.72, 3.41, 7.15], "Ta96": [4.72, 1.27, 8.3], "Ta97": [10.22, 2.09, 4.6], "Ta99": [0.47, 7.6, 8.84], "Ta100": [9.5, 8.15, 5.49], "Ta101": [1.28, 0.15, 3.91], "Ta102": [2.38, 6.01, 4.41], "Ta103": [6.29, 9.67, 5.97], "Au105": [10.71, 4.33, 7.21]}}, {"charge": "−1", "unpaired_electrons": 1, "carriers": "on or beside the defect", "formation_energy_in_r2scan_ev": 13.11, "correction_included_in_hse06_ev": 0.01, "bonds_of_the_added_Au": "O at 1.91, O at 1.93, O at 2.01, O at 2.02 Å", "atoms_with_most_spin": [{"atom": "O9", "spin": 0.88, "from_the_added_atom_angstrom": 1.9, "bonds": "Au at 1.91, Ta at 2.26 Å"}], "other_minima": [{"uncorrected_energy_over_this_in_hse06_ev": 0.15, "unpaired_electrons": 1}], "unpaired_electrons_tried_in_either_method": [1, 3], "starts": {"HSE06": 3, "r²SCAN": 22}, "largest_force_ev_per_angstrom": 0.014, "relaxed_positions_of_atoms_that_moved_over_0.15_angstrom": {"O1": [5.9, 0.5, 3.19], "O2": [3.21, 2.83, 7.35], "O4": [6.13, 5.04, 5.3], "O5": [0.58, 10.58, 2.1], "O6": [4.81, 9.83, 4.98], "O7": [8.92, 10.7, 2.06], "O8": [0.32, 0.87, 8.31], "O9": [0.51, 3.66, 7.69], "O10": [9.69, 7.61, 3.56], "O11": [3.41, 2.56, 1.39], "O12": [9.9, 7.92, 9.18], "O14": [8.64, 10.71, 9.44], "O15": [4.71, 9.38, 9.91], "O17": [2.97, 0.43, 9.1], "O18": [5.74, 1.67, 1.07], "O19": [4.46, 2.57, 9.91], "O20": [6.62, 4.75, 7.85], "O21": [6.03, 0.77, 9.32], "O22": [9.62, -0.74, 6.9], "O23": [10.2, 6.17, 5.4], "O24": [9.13, 1.77, 6.67], "O25": [3.86, 7.43, 4.34], "O26": [1.52, 4.77, 5.72], "O27": [10.21, 3.72, 4.1], "O28": [6.86, 10.26, 12.25], "O29": [2.25, 4.27, 9.41], "O30": [1.28, 6.27, 7.86], "O31": [7.96, 2.11, 8.7], "O32": [9.33, 8.65, 0.85], "O33": [1.11, 9.74, 8.52], "O34": [7.9, 3.19, 5.17], "O35": [7.14, 9.44, 7.79], "O36": [0.55, 6.79, 10.52], "O37": [-0.05, 1.59, 3.31], "O38": [0.88, 5.96, 3.18], "O39": [8.52, 0.91, 3.99], "O40": [1.58, 7.64, 5.06], "O42": [2.36, 9.7, 3.41], "O43": [8.58, 7.44, 6.96], "O44": [1.62, 2.02, 10.79], "O45": [2.52, 8.01, 9.41], "O46": [1.71, 10.5, 5.7], "O47": [2.67, 7.38, 1.21], "O48": [7.78, 6.17, 9.82], "O49": [4.41, 10.87, 7.46], "O50": [7.03, 0.25, 6.29], "O51": [6.72, 3.88, 10.41], "O52": [0.46, 8.21, 1.7], "O53": [1.73, 4.68, 0.77], "O54": [3.64, 5.62, 6.14], "O55": [5.46, 7.0, 10.93], "O58": [2.83, 1.16, 3.63], "O60": [0.14, 1.08, 5.57], "O62": [7.4, 8.77, 10.46], "O63": [5.05, 3.07, 3.72], "O64": [3.28, 8.7, 7.02], "O65": [7.98, 9.06, 4.97], "O66": [10.55, -0.18, -0.19], "O67": [5.35, 7.81, 1.93], "O68": [6.08, 7.06, 8.39], "O69": [4.32, 5.34, 8.41], "O70": [5.84, 2.43, 7.17], "O71": [10.63, 9.71, 4.41], "O72": [1.87, 10.08, 11.04], "O73": [11.07, 8.49, 6.83], "O74": [9.09, 4.52, 7.4], "O75": [5.85, 7.66, 6.04], "Ta77": [4.42, 1.71, 2.72], "Ta78": [6.67, 2.03, 10.55], "Ta80": [2.84, 3.41, -0.24], "Ta81": [3.12, 8.96, 5.13], "Ta82": [2.57, 4.58, 7.58], "Ta83": [1.1, 0.41, 10.03], "Ta84": [8.05, 7.75, 8.85], "Ta85": [10.03, 5.51, 3.49], "Ta86": [0.86, 6.27, 1.07], "Ta87": [8.21, 0.28, 7.77], "Ta88": [3.3, 9.65, 8.7], "Ta89": [5.48, 8.92, 0.35], "Ta90": [11.34, 10.49, 7.07], "Ta91": [5.45, 6.01, 6.78], "Ta92": [5.91, 5.53, 9.72], "Ta94": [7.7, 3.29, 7.12], "Ta95": [10.2, 9.19, 2.48], "Ta96": [4.54, 1.54, 8.15], "Ta97": [9.76, 1.96, 4.78], "Ta98": [7.48, 0.91, 2.27], "Ta99": [0.74, 7.68, 8.86], "Ta100": [9.65, 8.12, 5.59], "Ta101": [1.14, 0.27, 3.95], "Ta102": [2.42, 6.1, 4.48], "Ta103": [6.44, 9.49, 5.92], "Ta104": [2.19, 9.3, 1.49], "Au105": [10.85, 4.69, 6.62]}}, {"charge": "−2", "unpaired_electrons": 0, "carriers": "on or beside the defect", "lowest_of_the_charges_tried_at_fermi_levels": "above 1.91 eV and below 3.00 eV", "formation_energy_in_r2scan_ev": 13.95, "correction_included_in_hse06_ev": 0.17, "bonds_of_the_added_Au": "O at 1.92, O at 1.93, O at 1.99, O at 2.05 Å", "unpaired_electrons_tried_in_either_method": [0, 2], "starts": {"HSE06": 2, "r²SCAN": 26}, "largest_force_ev_per_angstrom": 0.024, "relaxed_positions_of_atoms_that_moved_over_0.15_angstrom": {"O1": [5.92, 0.49, 3.21], "O2": [3.29, 2.77, 7.34], "O4": [6.03, 5.07, 5.27], "O5": [0.59, 10.59, 2.11], "O6": [4.8, 9.83, 4.99], "O7": [8.92, 10.72, 2.07], "O8": [0.33, 0.87, 8.33], "O9": [0.65, 3.65, 7.57], "O11": [3.43, 2.54, 1.41], "O12": [9.92, 7.92, 9.17], "O14": [8.65, 10.7, 9.44], "O15": [4.71, 9.39, 9.93], "O17": [2.98, 0.42, 9.11], "O18": [5.77, 1.67, 1.09], "O19": [4.53, 2.48, 9.96], "O20": [6.66, 4.8, 7.79], "O21": [6.16, 0.72, 9.29], "O22": [9.6, -0.71, 6.96], "O23": [10.16, 6.18, 5.36], "O24": [9.1, 1.76, 6.68], "O25": [3.87, 7.41, 4.4], "O26": [1.49, 4.72, 5.57], "O27": [10.18, 3.72, 4.02], "O28": [6.87, 10.26, 12.26], "O29": [2.35, 4.21, 9.42], "O30": [1.3, 6.29, 7.83], "O31": [8.02, 2.15, 8.76], "O32": [9.33, 8.66, 0.84], "O33": [1.11, 9.73, 8.52], "O34": [7.91, 3.27, 5.22], "O35": [7.13, 9.44, 7.8], "O36": [0.57, 6.76, 10.51], "O37": [-0.03, 1.6, 3.35], "O38": [0.87, 5.98, 3.15], "O39": [8.54, 0.95, 4.0], "O40": [1.56, 7.64, 5.04], "O42": [2.37, 9.68, 3.42], "O43": [8.57, 7.44, 6.96], "O44": [1.65, 2.01, 10.82], "O45": [2.52, 8.01, 9.43], "O46": [1.69, 10.49, 5.71], "O47": [2.68, 7.38, 1.22], "O48": [7.79, 6.18, 9.79], "O49": [4.43, 10.84, 7.48], "O50": [7.03, 0.23, 6.28], "O51": [6.72, 3.89, 10.39], "O52": [0.46, 8.22, 1.67], "O53": [1.74, 4.66, 0.76], "O54": [3.56, 5.58, 6.19], "O55": [5.46, 7.0, 10.95], "O58": [2.84, 1.13, 3.65], "O60": [0.13, 1.07, 5.59], "O61": [8.14, 5.44, 3.47], "O62": [7.4, 8.78, 10.46], "O64": [3.26, 8.69, 7.03], "O65": [7.96, 9.04, 4.97], "O66": [10.56, -0.17, -0.17], "O67": [5.35, 7.82, 1.95], "O68": [6.08, 7.08, 8.4], "O69": [4.38, 5.32, 8.46], "O70": [5.93, 2.4, 7.22], "O71": [10.62, 9.71, 4.4], "O72": [1.88, 10.08, 11.05], "O73": [11.04, 8.5, 6.81], "O74": [9.19, 4.51, 7.47], "O75": [5.82, 7.66, 6.07], "Ta77": [4.43, 1.69, 2.74], "Ta78": [6.67, 2.04, 10.54], "Ta81": [3.11, 8.95, 5.15], "Ta82": [2.41, 4.43, 7.54], "Ta83": [1.11, 0.42, 10.04], "Ta84": [8.06, 7.76, 8.84], "Ta85": [10.01, 5.51, 3.46], "Ta86": [0.87, 6.27, 1.06], "Ta87": [8.15, 0.31, 7.81], "Ta88": [3.29, 9.65, 8.72], "Ta89": [5.49, 8.93, 0.36], "Ta90": [11.3, 10.5, 7.09], "Ta91": [5.39, 6.0, 6.81], "Ta92": [5.89, 5.55, 9.71], "Ta94": [7.78, 3.34, 7.18], "Ta95": [10.21, 9.2, 2.47], "Ta96": [4.59, 1.52, 8.15], "Ta97": [9.78, 1.98, 4.81], "Ta98": [7.49, 0.93, 2.28], "Ta99": [0.75, 7.67, 8.86], "Ta100": [9.64, 8.1, 5.58], "Ta101": [1.14, 0.26, 3.97], "Ta102": [2.41, 6.09, 4.47], "Ta103": [6.43, 9.47, 5.94], "Ta104": [2.2, 9.3, 1.5], "Au105": [10.88, 4.68, 6.56]}}, {"charge": "−3", "unpaired_electrons": 1, "carriers": "on or beside the defect", "formation_energy_in_r2scan_ev": 16.66, "correction_included_in_hse06_ev": 0.45, "bonds_of_the_added_Au": "O at 2.02, O at 2.06, O at 2.15, O at 2.23 Å", "atoms_with_most_spin": [{"atom": "Au105", "spin": 0.5}, {"atom": "O9", "spin": 0.18, "from_the_added_atom_angstrom": 2.1, "bonds": "Ta at 1.82, Au at 2.06 Å"}], "other_minima": [{"uncorrected_energy_over_this_in_hse06_ev": 0.12, "unpaired_electrons": 1}], "unpaired_electrons_tried_in_either_method": [1], "starts": {"HSE06": 2, "r²SCAN": 21}, "largest_force_ev_per_angstrom": 0.035, "relaxed_positions_of_atoms_that_moved_over_0.15_angstrom": {"O1": [5.99, 0.52, 3.22], "O2": [3.31, 2.68, 7.35], "O4": [5.9, 5.2, 5.15], "O5": [0.65, 10.6, 2.1], "O6": [4.78, 9.84, 4.95], "O7": [8.94, 10.73, 2.08], "O8": [0.3, 0.78, 8.33], "O9": [0.73, 3.43, 7.54], "O11": [3.42, 2.52, 1.42], "O12": [9.93, 7.89, 9.15], "O14": [8.72, 10.62, 9.41], "O15": [4.68, 9.31, 9.95], "O17": [2.97, 0.35, 9.1], "O18": [5.81, 1.7, 1.1], "O19": [4.48, 2.47, 9.98], "O20": [6.66, 4.84, 7.59], "O21": [6.05, 0.65, 9.45], "O22": [9.65, -0.76, 6.84], "O23": [10.12, 6.29, 5.32], "O24": [9.16, 1.76, 6.64], "O25": [3.9, 7.33, 4.4], "O26": [1.51, 4.58, 5.46], "O27": [10.15, 3.74, 3.99], "O28": [6.87, 10.26, 12.25], "O29": [2.36, 4.21, 9.4], "O30": [1.2, 6.18, 7.8], "O31": [8.04, 1.99, 8.77], "O32": [9.33, 8.68, 0.81], "O33": [1.14, 9.66, 8.49], "O34": [7.79, 3.38, 5.3], "O35": [7.16, 9.47, 7.79], "O36": [0.55, 6.74, 10.5], "O37": [0.11, 1.63, 3.36], "O38": [0.84, 5.98, 3.14], "O39": [8.65, 1.06, 3.99], "O40": [1.59, 7.56, 5.06], "O41": [5.94, 5.13, 2.23], "O42": [2.37, 9.61, 3.42], "O43": [8.56, 7.48, 6.94], "O44": [1.65, 1.97, 10.79], "O45": [2.53, 7.92, 9.37], "O46": [1.75, 10.43, 5.71], "O47": [2.67, 7.37, 1.2], "O48": [7.81, 6.17, 9.74], "O49": [4.48, 10.78, 7.5], "O50": [7.04, 0.28, 6.29], "O51": [6.71, 3.85, 10.24], "O52": [0.46, 8.22, 1.65], "O53": [1.69, 4.64, 0.75], "O54": [3.51, 5.55, 6.23], "O55": [5.49, 6.97, 10.98], "O58": [2.92, 1.07, 3.65], "O60": [0.23, 1.03, 5.59], "O61": [8.13, 5.47, 3.48], "O62": [7.39, 8.77, 10.46], "O63": [5.06, 3.05, 3.73], "O64": [3.31, 8.62, 7.01], "O66": [10.57, -0.17, -0.15], "O67": [5.33, 7.83, 1.95], "O68": [6.08, 7.11, 8.41], "O69": [4.43, 5.32, 8.48], "O70": [5.94, 2.39, 7.4], "O71": [10.67, 9.72, 4.38], "O72": [1.87, 10.02, 11.02], "O73": [11.06, 8.47, 6.79], "O74": [9.16, 4.4, 7.76], "O75": [5.83, 7.71, 6.1], "Ta77": [4.47, 1.69, 2.72], "Ta78": [6.68, 2.01, 10.53], "Ta81": [3.14, 8.86, 5.12], "Ta82": [2.33, 4.31, 7.5], "Ta84": [8.06, 7.77, 8.82], "Ta85": [9.99, 5.57, 3.49], "Ta86": [0.85, 6.26, 1.07], "Ta87": [8.26, 0.25, 7.75], "Ta88": [3.3, 9.57, 8.7], "Ta89": [5.5, 8.92, 0.37], "Ta90": [11.37, 10.42, 7.06], "Ta91": [5.34, 6.04, 6.79], "Ta92": [5.9, 5.56, 9.69], "Ta94": [7.81, 3.31, 7.24], "Ta95": [10.22, 9.23, 2.44], "Ta96": [4.57, 1.47, 8.21], "Ta97": [9.94, 2.0, 4.81], "Ta98": [7.54, 0.98, 2.28], "Ta99": [0.73, 7.6, 8.82], "Ta100": [9.6, 8.16, 5.55], "Ta101": [1.22, 0.21, 3.97], "Ta102": [2.4, 5.99, 4.48], "Ta103": [6.38, 9.53, 5.93], "Ta104": [2.21, 9.28, 1.49], "Au105": [10.78, 4.56, 6.56]}}, {"charge": "−4", "unpaired_electrons": 0, "carriers": "on or beside the defect", "lowest_of_the_charges_tried_at_fermi_levels": "above 3.00 eV", "formation_energy_in_r2scan_ev": 18.4, "correction_included_in_hse06_ev": 0.79, "bonds_of_the_added_Au": "O at 1.97, O at 2.05 Å", "unpaired_electrons_tried_in_either_method": [0, 2], "starts": {"HSE06": 1, "r²SCAN": 20}, "largest_force_ev_per_angstrom": 0.043, "relaxed_positions_of_atoms_that_moved_over_0.15_angstrom": {"O1": [6.04, 0.55, 3.24], "O2": [3.2, 2.54, 7.31], "O4": [5.89, 5.24, 5.14], "O5": [0.67, 10.59, 2.09], "O6": [4.74, 9.86, 4.91], "O7": [8.95, 10.73, 2.08], "O8": [0.29, 0.68, 8.34], "O9": [0.51, 3.28, 7.25], "O10": [9.61, 7.74, 3.5], "O11": [3.41, 2.5, 1.38], "O12": [9.98, 7.84, 9.1], "O14": [8.79, 10.44, 9.36], "O15": [4.64, 9.19, 9.95], "O16": [3.4, 5.32, 2.84], "O17": [2.96, 0.28, 9.11], "O18": [5.83, 1.7, 1.11], "O19": [4.43, 2.48, 9.95], "O20": [6.77, 4.85, 7.54], "O21": [5.86, 0.57, 9.6], "O22": [9.69, -0.84, 6.72], "O23": [10.18, 6.41, 5.38], "O24": [9.19, 1.73, 6.66], "O25": [3.95, 7.31, 4.28], "O26": [1.81, 4.36, 5.29], "O27": [10.25, 3.76, 4.22], "O28": [6.87, 10.23, 12.27], "O29": [2.31, 4.11, 9.29], "O30": [1.05, 6.0, 7.75], "O31": [7.95, 1.74, 8.8], "O32": [9.29, 8.66, 0.83], "O33": [1.17, 9.57, 8.47], "O34": [7.69, 3.33, 5.36], "O35": [7.12, 9.49, 7.79], "O36": [0.55, 6.69, 10.5], "O37": [0.19, 1.64, 3.38], "O38": [0.9, 5.97, 3.17], "O40": [1.68, 7.45, 5.13], "O41": [6.02, 5.15, 2.24], "O42": [2.34, 9.54, 3.42], "O44": [1.65, 1.93, 10.78], "O45": [2.53, 7.78, 9.27], "O46": [1.8, 10.39, 5.71], "O47": [2.65, 7.34, 1.2], "O49": [4.47, 10.74, 7.51], "O50": [7.04, 0.3, 6.32], "O51": [6.73, 3.78, 10.18], "O52": [0.43, 8.21, 1.64], "O53": [1.64, 4.62, 0.72], "O54": [3.55, 5.65, 6.28], "O55": [5.56, 6.92, 11.0], "O58": [2.97, 1.02, 3.63], "O60": [0.29, 0.97, 5.6], "O62": [7.37, 8.76, 10.46], "O63": [5.08, 3.07, 3.69], "O64": [3.36, 8.59, 6.99], "O66": [10.56, -0.2, -0.13], "O67": [5.33, 7.82, 1.95], "O68": [6.17, 7.11, 8.41], "O69": [4.57, 5.31, 8.54], "O70": [5.91, 2.4, 7.53], "O72": [1.85, 9.93, 11.0], "O73": [11.1, 8.45, 6.73], "O74": [9.12, 3.93, 8.35], "O75": [5.8, 7.74, 6.11], "Ta77": [4.48, 1.71, 2.67], "Ta78": [6.64, 1.93, 10.51], "Ta79": [6.79, 4.18, 3.88], "Ta80": [2.83, 3.44, -0.33], "Ta81": [3.14, 8.76, 5.09], "Ta82": [2.0, 4.13, 7.3], "Ta84": [8.08, 7.81, 8.82], "Ta85": [10.07, 5.55, 3.63], "Ta86": [0.83, 6.23, 1.09], "Ta87": [8.32, 0.15, 7.71], "Ta88": [3.3, 9.5, 8.68], "Ta89": [5.5, 8.89, 0.38], "Ta90": [11.44, 10.35, 7.05], "Ta91": [5.36, 6.04, 6.81], "Ta92": [6.01, 5.55, 9.7], "Ta94": [7.78, 3.21, 7.34], "Ta96": [4.48, 1.45, 8.21], "Ta97": [10.04, 1.98, 4.88], "Ta99": [0.73, 7.47, 8.79], "Ta100": [9.56, 8.32, 5.51], "Ta101": [1.27, 0.2, 3.96], "Ta102": [2.51, 5.89, 4.47], "Ta103": [6.3, 9.57, 5.92], "Au105": [9.8, 5.12, 6.93]}}]}